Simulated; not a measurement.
{"formula": "Zr4Co2In5", "space_group": "P2/m", "property": "surface energy and work function", "of": {"face": "(0 0 1)", "terminations": ["In, with In at 1.30 Å and Zr at 1.40 Å beneath it as cut", "In, with Zr at 0.10 Å beneath it as cut"]}, "method": {"name": "r²SCAN on a slab", "program": "dft", "known_error": "In our r²SCAN tests on four faces of Fe and Ni, work functions were 0.25 to 1.0 eV too low, and Fe's mean surface energy matched measurement; other magnets' are untested."}, "notes": ["Those differ slightly, which adds to the error of any difference between the runs, and can by itself fail a check.", "The slab was started in the crystal's magnetic order, and no other was tried at the face.", "The surface stress is rough: in our test on one face of a metal, it went from 0.8 to 1.9 N/m with the mesh and the thickness.", "The moments are sizes, for each element's outermost atoms, however deep those lie. Each is within a sphere whose radius is about 0.4 of its atom's shortest bond, so a change in that bond at the face changes the value by that alone.", "The cut breaks 24.4 Zr–In (3.13 to 3.18 Å) and 12.2 In–In (2.96 to 3.40 Å) bonds per nm², for the two new faces together.", "The slab's two sides differ, so its energy and stress are their means, and any pair of numbers is in the order of the terminations.", "The slab is bare and stoichiometric. A learned potential (PET-OMat) chose its cut and starting positions, from which r²SCAN relaxed it, with its middle held. A reconstruction may have been missed, and no other thickness was tried.", "The remaining notes are on the crystal's structure and ground state.", "r²SCAN can give a metal moments that are too large, or that the real one lacks, and can choose the wrong order."], "values": {"mean_surface_energy_J_per_m2": 1.3, "work_function_eV": [4.36, 3.97], "mean_tensile_surface_stress_averaged_over_directions_N_per_m": 1.0, "outer_atoms_move_out_from_slab_middle_A": [{"In": -0.09}, {"In": 0.04}], "moment_within_spheres_of_topmost_atoms_μB": [{"Co": 1.04}, {"Co": 0.47}], "their_moment_within_spheres_in_the_crystal_μB": [{"Co": 1.07}, {"Co": 1.07}]}, "structure": {"cell": {"a": 7.512, "b": 3.269, "c": 9.125, "beta": 94.74}, "sites": [["Zr", "2m", 0.2963, 0, 0.5609], ["Zr", "2m", 0.3178, 0, 0.154], ["Co", "2n", 0.4258, 0.5, 0.3661], ["In", "1b", 0, 0.5, 0], ["In", "2n", 0.0417, 0.5, 0.3307], ["In", "2n", 0.3401, 0.5, 0.8568]], "relaxed_in": "r²SCAN", "starting_structure": "a calculated one from the Materials Project", "slab": {"atoms": 44, "thickness_A": 18.2, "surface_cell": {"a": 3.27, "b": 15.02, "gamma": 90.0}}}, "ground_state": {"method": "r²SCAN", "program": "dft", "energy_above_hull_meV_per_atom": 0, "magnetic_order": "antiferromagnetic"}, "notes_on_the_results": {"notes": ["Another cut of this face gives 1.28 J/m²."]}, "run_times": {"this_property": ["The learned potential PET-OMat, first guess at the structure, which DFT may not use (22 atoms): 14 s on 4 vCPUs (Intel Xeon).", "The learned potential PET-OMat, screening and relaxations of candidate slabs, 3 runs (at most 96 atoms): from 84 s (1 face) to 3.5 min (12 faces) on 16 vCPUs (Intel Xeon), summing to 6.5 min.", "r²SCAN relaxation in a fixed cell, 4 runs (spin-polarised, cell with vacuum): from 95 s (22 atoms, 48 k-points, 5 steps) to 8.6 min (44 atoms, 36 k-points, 13 steps) on 16 vCPUs (AMD EPYC), summing to 20 min.", "r²SCAN single point, 7 runs (spin-polarised): from 69 s (22 atoms, 459 k-points) to 11 min (44 atoms, 68 k-points, cell with vacuum) on 16 vCPUs (AMD EPYC), summing to 25 min.", "r²SCAN single point, with its SCF unconverged (44 atoms, 51 k-points, spin-polarised, cell with vacuum): 61 min on 16 vCPUs (AMD EPYC).", "r²SCAN single point (44 atoms, 51 k-points, spin-polarised, cell with vacuum): 51 min on 32 vCPUs (Intel Xeon).", "r²SCAN relaxation in a fixed cell (44 atoms, 24 k-points, spin-polarised, cell with vacuum, 6 steps): 34 min on 16 vCPUs (AMD EPYC).", "Together these used 66 vCPU-hours.", "These runs were for 5 cuts of its faces together."]}}